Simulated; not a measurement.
{"formula": "Pa3Rh3Sb4", "space_group": "I-43d", "property": "point defect", "of": {"defect": "Rh vacancy"}, "method": {"name": "HSE06 supercell at one k-point, with the atoms held where r²SCAN left them after a search in PBEsol, and corrected for its size", "program": "VASP 6.6.1, with our DFT code for the band gap and the permittivities, and pydefect 0.10.1 for the correction"}, "notes": ["Each charge's spin was chosen at a k-point that splits degenerate levels, and in PBEsol unless another came close there, so a higher one may be the true one.", "The remaining notes are on the crystal's structure and ground state.", "Few compounds of Pa have been made, so a missing competing phase is likelier than usual."], "caution": "Some of these results are doubtful; see the notes after them.", "structure": {"cell": {"a": 9.608}, "sites": [["Pa", "12a", 0.375, 0, 0.25], ["Rh", "12b", 0.875, 0, 0.25], ["Sb", "16c", 0.0854, 0.0854, 0.0854]], "relaxed_in": "r²SCAN", "starting_structure": "a calculated one from the Alexandria database"}, "values": {"host_band_gap_eV": 0.91, "stable_charges": [1, 0, -1], "further_charges_may_be_stable": true, "transition_levels": [{"charges": "+1/0", "above_valence_band_eV": 0.36, "below_conduction_band_eV": 0.55}, {"charges": "0/-1", "above_valence_band_eV": 0.4, "below_conduction_band_eV": 0.51}]}, "ground_state": {"method": "r²SCAN", "program": "our DFT code", "energy_above_hull_meV_per_atom": 0, "magnetic_order": "none"}, "notes_on_the_results": {"notes": ["Charges from +3 to −3 were calculated, in a supercell of 60 atoms whose images lie 9.6 Å apart. There, at one mean-value k-point, away from Γ, VASP relaxed 15 defect structures with PBEsol, and then, with r²SCAN, the best at each charge that the defect held. A relaxation stops, often at its first step in the second functional, once it is predicted to gain under 4 meV more in the first or 8 meV in the second, and that gain is counted. One that runs out of steps may have up to 50 meV left. The size correction (after Kumagai and Oba) uses a static permittivity of 54.", "VASP then ran HSE06 on three of the defect's structures and on the perfect cell, with the atoms held. Those are the states that were stable in r²SCAN or might become so, and the hybrid hasn't tested any other charge. The valence-band top is the perfect cell's highest level, moved by r²SCAN's step from its k-point to the true top, and the gap of 0.9 eV is HSE06's by our DFT code. These values leave out spin–orbit coupling, which narrows the ground state's gap by 0.08 eV.", "As the Fermi level rises through the gap, the defect's charge goes from +1 to 0, then −1. (+1/0) lies 0.36 eV above the valence-band top and 0.55 eV below the conduction-band bottom. (0/−1) lies 0.40 eV above the valence-band top and 0.51 eV below the conduction-band bottom.", "Counting from the valence-band top, the study from r²SCAN's energies, in the same gap, has (+1/0) at 0.56 eV; (0/−1) at 0.62 eV.", "At a charge of +1, its 4 nearest Sb (at first 2.69 Å away) move about 0.1 Å inwards, and its 4 nearest Pa (at first 2.94 Å away) move by under 0.05 Å on average. At a charge of 0, with one unpaired electron and 89% of the atoms' spin on one Pa, its 4 nearest Sb (at first 2.69 Å away) move about 0.1 Å inwards, and its 4 nearest Pa (at first 2.94 Å away) move by under 0.05 Å on average. At a charge of −1, with two unpaired electrons and 90% of the atoms' spin on two Pa, its 4 nearest Sb (at first 2.69 Å away) move about 0.1 Å inwards, and its 4 nearest Pa (at first 2.94 Å away) move about 0.05 Å inwards.", "Much of the conduction-band bottom lies on Pa, whose 5f levels r²SCAN misplaces, so the defect's levels are less sure than usual.", "The study in r²SCAN has these doubts, which the hybrid hasn't tested. Two or more of the vacancy's holes can bond the anions around it in many ways, and the search began from few of those. In our tests on cations' vacancies a wider one lowered some states by over 1 eV, and changed the stable charges of 25 of 38, mostly by adding a positive one low in the gap. So at the charges that hold that many holes the energy may be too high, and a stable charge or a level may be missing or wrong.", "The charge 0 is stable by only 0.02 eV, which is within this method's error, so it may not be stable at all.", "The remaining notes are on the crystal's structure and ground state.", "The ground state's band edges weren't searched for again with spin–orbit coupling, so its gap with that may be too wide.", "In r²SCAN, a gap as narrow as this crystal's is often half the real one, or less."], "on_the_method": {"known_error": "This sort of defect wasn't checked systematically, but donors' levels deeper than 0.1 eV were 0.3 eV from measured ones on average, and anion vacancies' 0.5 eV."}}, "run_times": {"this_property": ["Our DFT code, r²SCAN single point (20 atoms, 3×3×3 k-mesh): 23 s on 4 vCPUs (Intel Xeon).", "Our DFT code, HSE06 single point with band energies (20 atoms, 32 k-points, bands at 3 k-points): 2.8 min on 16 vCPUs (AMD EPYC).", "Our DFT code, r²SCAN single point with band energies (20 atoms, 4×4×4 k-mesh, bands at 4 k-points): 54 s on 4 vCPUs (Intel Xeon).", "Our DFT code, r²SCAN DFPT Γ-point phonons, permittivity and Born charges with their ground state (20 atoms, 5×5×5 k-mesh, 8×8×8 k-mesh for the field's response in a reduced basis): 22 min on 32 vCPUs (Intel Xeon).", "pydefect, finite-size charge corrections, 18 runs: 1 to 3 s each on 4 vCPUs, summing to 40 s.", "Its runs, timed or not, include those on the perfect crystal, and the semilocal search for the defect's structures."]}}